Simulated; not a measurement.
{"film": "amorphous In–Ga–Zn oxide (In:Ga:Zn = 5:1:3)", "defect": "one added H", "series": "Added H atoms in amorphous In–Ga–Zn oxide (In:Ga:Zn = 5:1:3), from site to site", "method": "Plane-wave PAW DFT in our DFT code, at the one k-point (¼, ¼, ¼) and at the film's own fixed lattice. r²SCAN found the structures, with the middle of a smooth cutoff at 330 eV in the searches and then at 540 eV. HSE06, DD-PBE0 and HISS are single points at those structures, at 510 eV. DD-PBE0 has 1/ε∞ = 0.255 of exact exchange, by the film's calculated ε∞, and HISS is a double range-separated hybrid. An even number of electrons was relaxed without spin, and then tested for a lower magnetic state in r²SCAN, but in the hybrids only at saddles with a narrow gap. \"HSE06, relaxed\" is no single point, but has each structure converged again in HSE06. At each charge DFT relaxed starting structures about the site, and for a full shell that stayed there a learned potential proposed more. The lowest form at the site was taken, which needn't be the lowest in the cell. Where hops were searched, it then settled, step by step, into any lower minimum that it reaches with its electrons kept, either over less than 0.2 eV or, if that minimum is no hop away, by a way no higher than its lowest hop. Values are for the settled form unless they say otherwise. H was searched throughout one sphere, of radius 3.5 Å about an O, so its forms lie at different places. At +1 it's a hydroxyl. At −1 it was searched as H⁻ on metal, and separately as a hydroxyl beside two electrons that metals trap within 4.2 Å of the H, and a level takes the lower of those in each method unless it says otherwise. That second search mostly began by drawing two metals together as the O between them made way. It had no learned potential, hops or settling, so how fast its form arises is unknown, and charge 0 wasn't started from it. A formation energy has the Fermi level at the conduction edge, counts O from ½O₂ and H from ½H₂ at rest, and has Kumagai and Oba's correction for a charge's images. A level (q/q′) is the Fermi level at which those charges tie. Levels are counted from the same method's conduction edge in the perfect cell, with its atoms at rest, so a negative one is in the gap and a positive one in the band. That edge is at Γ, from a 2×2×2 mesh. Electrons that spread over more than a quarter of the atoms are the band's, and give no value. Atoms' shares and charges, lengths and harmonic wavenumbers are r²SCAN's. A free energy adds the ideal gas and three modes for each atom that comes or goes, and no other change in the film's vibrations or edges. To see whether the glass itself had relaxed, each full shell's form was undone, with any missing O put back in the best of up to 25 holes. A form one hop away wasn't, and may include such a gain. It's the end of one of the lowest few hops, and others may end lower. In, Ga and Zn count as bonded to O within 2.65, 2.35 and 2.5 Å, and to H within 2.45, 2.2 and 2.25. A bond to O is broken or made if it passes that by 0.15 Å on both sides. Coordinates are in Å from the O, the vacant site, the H or the middle of two H.", "film's_making": "The film is modelled by 6 cubic, periodic and stoichiometric cells of 168 atoms, with no surface and no hydrogen of their own. A learned potential cooled each from a melt, at 10 K/ps from 1,900 to 700 K, at no pressure. 2 more of this film's cells were dropped for beginning to crystallise. r²SCAN relaxed the cells to zero pressure, though a cube keeps a shear stress of about 1 GPa, and aged them: it put a vacancy (neutral, and +2) or a proton at each O, or a hydride beside each metal atom, relaxed, undid that and relaxed again, and kept any form that was over 0.04 eV lower with no O–O or metal–metal bond. A wider search can still find lower ones. A sputtered or ALD film isn't made so, and its structure may differ.", "known_errors": "At 34 sites r²SCAN's search was repeated with twice the effort and another seed. Of their 60 forms, 49 kept their energy within 0.05 eV. Seven came out lower, by up to 0.4 eV (about 30% of r²SCAN's gap), and four higher, by up to 0.75. Forms in five compositions were relaxed again in cells eight times as large, in r²SCAN at the lower cutoff and with no new search. Some bare vacancies then gave their electrons to the band, and fell by 0.4 to 1.5 eV (30% of r²SCAN's gap or more), so the small cell can hold forms that a film wouldn't. They were all three neutral ones whose filled level lay within 0.3 eV of the conduction edge, three of 13 from there to 0.7, and seven of nine at +1 within 0.6, but none of 13 deeper forms. With electrons kept at the defect, 39 levels moved by 0.05 eV (root mean square; 4% of that gap), and 81 formation energies by 0.06, but 20 others, in which more than five atoms move over 0.5 Å, by 0.18 (15%). At the same structures, 16 r²SCAN levels differed in VASP by 0.04 eV, and 40 formation energies by 0.07 (root mean squares; 3 and 5% of the gap). From each method's conduction edge, 29 levels lay on average 0.57 eV higher in r²SCAN than in the RPA with G₀W₀'s edge, and 0.40 higher in HSE06 (19 and 14% of G₀W₀'s gap). DD-PBE0's and HISS's differed from the RPA's by 2 and 5% of it (root mean squares), though their gaps are 17% wider. Those tests were made before the hydroxyl was searched at −1. With about twice the starts its energy stayed within 0.05 eV at 17 of 24 sites, fell at six, by up to 0.3 eV (about 25% of r²SCAN's gap), and rose at one, by 0.4. A site then also starts from the whole cell's other minima, which lowered about one in eight, by a median of 0.3 eV and up to 1.2. Others may be missed by as much. In cells eight times as large, 20 forms with two electrons trapped beside one H were relaxed again too. Five of the nine whose filled level lay over r²SCAN's conduction edge or within 0.3 eV of it gave them to the band, but none of 11 deeper ones. With their electrons kept, their levels moved by 0.05 eV (root mean square; 3% of r²SCAN's gap). With the hydroxyl, 13 r²SCAN levels differed in VASP by 0.02 eV (2% of the gap), and 11 lay on average 0.57 eV over the RPA's, HSE06's 0.36 over, DD-PBE0's 0.04 under and HISS's 0.06 over (19, 12, 1 and 2% of G₀W₀'s gap). The correction for images puts its whole charge at the H, which by a model of two point charges lowers its level by about 0.02 eV.", "lab_check": "We found no measured thermodynamic level or formation energy of this defect in an amorphous film, so those and their trends with composition are unchecked. r²SCAN and HSE06 make H a shallow donor in crystalline ZnO, In₂O₃ and β-Ga₂O₃, as H or muonium is observed to be, while DD-PBE0 and HISS put its (+1/−1) level 0.3 eV under β-Ga₂O₃'s conduction edge. In dense amorphous InGaZnO₄ each method makes the lowest H⁺ stabler than the lowest H⁻ up to the conduction edge, in all eight cells, and in HSE06 no neutral atom was stable at any of 58 sites, as measured carriers and muons imply. A hydroxyl beside two trapped electrons, which was searched after that check, is stabler than the cell's lowest H⁺ at the edge in one of them in DD-PBE0 and HISS, and in none in r²SCAN or HSE06. With no bar set, H⁻'s filled level there (at the 50 or so sites where it stood out from the valence band) was on average 27% shallower in HSE06 than a measured state that grows with H but may be OH's, and 3 to 6% deeper in HISS and DD-PBE0. Five of hydrogen's harmonic wavenumbers in crystalline ZnO and In₂O₃ were 5.3% from measured ones in r²SCAN (root mean square, with the stretches' anharmonicity taken out), which just misses our bar of 5%. HSE06's gap of amorphous InGaZnO₄ is 21% under measured ones, and DD-PBE0's and HISS's are 8 to 9% over.", "cell": {"atoms": "In40 Ga8 Zn24 O96", "side_Å": 12.97, "film's_density_g/cm³": 6.31}, "site": "cell 5, site 160, an O that was chosen at random, apart from its cell's others", "cell's_gap_eV": {"r²SCAN": 0.99, "HSE06": 2.06, "DD-PBE0": 2.79, "HISS": 2.96, "HSE06, relaxed": 2.12}, "calculated_static_permittivity_in_the_correction": 14.3, "charges": [{"charge": "+1", "starting_structures": "48, of which 14 went to another place or bonding", "hydrogen_is": "a hydroxyl", "hydrogen": [{"nearest_O_Å": 0.99, "next_O_Å": 1.67, "between_those_O_Å": 2.52, "nearest_O's_metals": "Ga at 1.87 Å (4 O), In at 2.18 Å (5 O)", "Bader_charge_e": 0.63}], "from_the_chosen_site_Å": 3.43, "film's_change": {"furthest_move": "In by 1.80 Å", "move_over_0.5_Å": "2 In, 1 O and 1 Zn", "bonds_broken": "4 In–O and 1 Zn–O", "bonds_made": "3 In–O and 1 Zn–O"}, "atoms_within_3.5_Å_xyz": "H 0.00 0.00 0.00; O -0.17 -0.37 -0.91; O -0.31 1.35 0.94; Ga -0.39 -2.23 -0.96; In -1.72 1.10 -1.36; Zn -0.80 0.72 2.67; In 1.53 2.23 1.16; In 1.44 1.36 -2.33; O -1.97 -2.43 0.06; O 2.57 1.83 -0.68; O 0.97 -2.28 2.10; O 3.10 -0.99 -0.04; O -0.35 2.32 -2.37", "H's_wavenumbers_cm⁻¹": [3236, 1021, 881], "formation_energy_eV": {"r²SCAN": -1.24, "HSE06": -1.09, "DD-PBE0": -0.77, "HISS": -0.72, "HSE06, relaxed": -1.02}, "of_which_the_images'_correction_in_r²SCAN_eV": 0.07, "to_add_for_a_free_energy_eV": {"for its H, against 0.05 bar of H₂": {"100 °C": 0.44}}}, {"charge": "0", "searched_without": "any start from the hydroxyl beside trapped electrons, which with one electron may be a form too, and the lowest", "starting_structures": "2, of which 1 trapped their charge elsewhere in the film and 1 gave electrons to the conduction band", "no_form": "r²SCAN found none here, and the hybrids weren't tried."}, {"charge": "−1", "searched_as": "H⁻ on metal", "starting_structures": "45, of which 6 went to another place or bonding and 11 gave electrons to the conduction band", "hydrogen_is": "H on metal", "hydrogen": [{"nearest_O_Å": 2.483, "its_metals": "Zn at 1.70 Å (3 O), In at 1.89 Å (5 O)", "Bader_charge_e": -0.44}], "from_the_chosen_site_Å": 1.79, "film's_change": {"furthest_move": "O by 0.75 Å", "move_over_0.5_Å": "1 O", "bonds_broken": "1 In–O and 1 Zn–O"}, "atoms_within_3.5_Å_xyz": "H 0.00 0.00 0.00; Zn -1.30 0.93 0.58; In 0.74 0.75 -1.57; Zn 1.52 0.63 1.85; O -1.22 -0.29 -2.14; O 2.14 1.34 0.17; O -0.06 1.90 1.74; O -2.27 -0.60 1.25; O 0.33 -2.64 -0.93; Ga -1.31 -2.06 -1.60; O 2.43 -0.62 -1.70; O 0.82 -0.85 2.88; O 0.15 2.89 -1.23; O -2.52 1.97 -0.52; In -1.10 -1.85 2.43; Zn 1.17 3.09 0.54", "H's_wavenumbers_cm⁻¹": [1432, 1029, 870], "highest_filled_Kohn–Sham_level_with_over_8%_on_H,_where_near_or_over_the_valence_edge_eV": {"HSE06": -1.85, "DD-PBE0": -2.58, "HISS": -2.69, "HSE06, relaxed": -1.89}, "formation_energy_eV": {"r²SCAN": 1.41, "HSE06": 1.31, "DD-PBE0": 0.98, "HISS": 0.92, "HSE06, relaxed": 1.24}, "of_which_the_images'_correction_in_r²SCAN_eV": 0.1, "to_add_for_a_free_energy_eV": {"for its H, against 0.05 bar of H₂": {"100 °C": 0.32, "250 °C": 0.45}}}, {"charge": "−1", "searched_as": "a hydroxyl beside two trapped electrons", "starting_structures": "98, of which 45 gave electrons to the conduction band, 6 trapped their charge elsewhere in the film and 5 went to another place or bonding", "hydrogen_is": "a hydroxyl", "hydrogen": [{"nearest_O_Å": 0.978, "next_O_Å": 1.81, "between_those_O_Å": 2.75, "nearest_O's_metals": "Zn at 2.04 Å (4 O), Zn at 2.04 Å (4 O), In at 2.26 Å (6 O)", "Bader_charge_e": 0.6}], "trapped_electrons": {"of_the_highest_filled_level": "In with 3 O has 26% (and gains 0.86 e), Zn with 4 O has 10% (and gains 0.13 e), Zn with 4 O has 5% (and gains 0.12 e)", "closest_of_those_metals": "In–Zn at 2.75 Å, against 3.18 in the perfect film"}, "from_the_chosen_site_Å": 2.23, "film's_change": {"furthest_move": "O by 1.91 Å", "move_over_0.5_Å": "2 O and 1 In", "bonds_broken": "4 In–O and 2 Zn–O", "bonds_made": "1 In–O and 1 Zn–O"}, "atoms_within_3.5_Å_xyz": "H 0.00 0.00 0.00; O 0.00 0.97 0.12; O -0.16 -1.61 -0.82; Zn 1.09 1.54 1.76; Ga -1.85 -1.11 -1.49; In 0.14 1.66 -2.02; Zn -1.74 1.90 0.62; O 1.86 0.43 -1.88; Ga 1.56 -1.38 -1.75; O -1.80 0.68 -1.95; O -2.68 0.34 1.26; O 0.36 0.12 3.00; In -1.56 -0.89 2.50; O -0.20 -2.42 2.04; O -0.48 2.84 1.86", "H's_wavenumbers_cm⁻¹": [3447, 998, 888], "trapped_electrons'_Kohn–Sham_level_eV": {"r²SCAN": -0.17, "HSE06": -0.74, "DD-PBE0": -1.42, "HISS": -1.21, "HSE06, relaxed": -0.82}, "formation_energy_eV": {"r²SCAN": 0.63, "HSE06": 0.48, "DD-PBE0": 0.17, "HISS": 0.33, "HSE06, relaxed": 0.47}, "of_which_the_images'_correction_in_r²SCAN_eV": 0.11, "to_add_for_a_free_energy_eV": {"for its H, against 0.05 bar of H₂": {"100 °C": 0.45}}, "relaxed_at_+1,_in_r²SCAN_at_the_lower_cutoff": {"over_the_form_given_at_+1_eV": 0.0, "film's_furthest_atom_from_its_first_place_Å": 1.8}}], "level_(+1/−1)_from_the_conduction_edge_eV": {"r²SCAN": 0.93, "HSE06": 0.79, "DD-PBE0": 0.47, "HISS": 0.52, "HSE06, relaxed": 0.74}, "that_level_with_each_form_at_−1_eV": {"searched as H⁻ on metal": {"r²SCAN": 1.33, "HSE06": 1.2, "DD-PBE0": 0.88, "HISS": 0.82, "HSE06, relaxed": 1.13}, "searched as a hydroxyl beside two trapped electrons": {"r²SCAN": 0.93, "HSE06": 0.79, "DD-PBE0": 0.47, "HISS": 0.52, "HSE06, relaxed": 0.74}}, "stable_charge_at_the_conduction_edge,_before_any_hop": {"r²SCAN": "+1", "HSE06": "+1", "DD-PBE0": "+1", "HISS": "+1", "HSE06, relaxed": "+1"}, "those_methods_agree_on_it": true, "notes": ["At charge +1, the film doesn't go back once the defect is undone, but in r²SCAN stays 0.09 eV over where it began.", "In the second form at −1, in r²SCAN, the highest filled level lies over the conduction edge or within 0.3 eV of it, so in a larger cell the band may take its electrons.", "In the second form at −1, the film doesn't go back once the defect is undone, but in r²SCAN stays 0.09 eV over where it began."], "note_on_the_runs": "A run of rough relaxations has up to four, with the time of all and the steps of the longest.", "run_times": ["rough r²SCAN relaxations of a search, in our DFT code, 30 runs (168 to 169 atoms): 61 to 823 s each on 8 vCPUs (AMD EPYC, Intel Xeon).", "relaxations with a learned potential, and not DFT, 2 runs (169 atoms): 7 to 8 s each on one shared H100.", "r²SCAN relaxation and single point, in our DFT code, 6 runs (168 to 169 atoms): 229 to 640 s each on 8 vCPUs (AMD EPYC, Intel Xeon).", "single points in HSE06, DD-PBE0, HISS, with the search for lower states, in our DFT code, 3 runs (168 to 169 atoms): 44 to 54 s each on one H200.", "HSE06 relaxation and single point, in our DFT code, 3 runs (168 to 169 atoms): 21 to 32 s each on one H200.", "r²SCAN force constants by finite differences, in our DFT code, 3 runs (169 atoms): 289 to 530 s each on 8 vCPUs (AMD EPYC).", "the molecule H₂ in each method, in our DFT code (2 atoms): 44 s on one H200.", "rough r²SCAN relaxations of a search, in our DFT code, 27 runs (168 to 169 atoms): 190 to 2,885 s each on 4 vCPUs (AMD EPYC, Intel Xeon).", "single points in HSE06, DD-PBE0, HISS, with the search for lower states, in our DFT code (169 atoms): 42 s on one H100.", "HSE06 relaxation and single point, in our DFT code (169 atoms): 25 s on one H100.", "single points in r²SCAN, HSE06, DD-PBE0, HISS, with the search for lower states, in our DFT code (168 atoms): 136 s on one H200.", "single points in HSE06, with the search for lower states, in our DFT code (168 atoms): 36 s on one H200."]}